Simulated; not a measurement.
{"formula": "BaCaGeSe4", "space_group": "P2_1/m", "property": "infrared spectrum", "method": {"name": "r²SCAN+rVV10, from the harmonic vibrations at Γ and the Born charges, with the response to a field in r²SCAN", "program": "dft", "known_error": "In our tests of r²SCAN on 200 measured infrared and Raman lines of 41 crystals, half of the frequencies were within 1.6% and nine in ten within 7%, soft ones worst, but no intensity was compared with a measurement."}, "notes": ["By symmetry, the optical modes are 13Ag + 8Bg, seen in Raman spectra alone; and 7Au + 11Bu, seen in infrared spectra alone.", "Only a few kinds of bond are examined in naming a mode's motion, so it may also stretch others.", "The lines are at their harmonic, transverse frequencies, and a negative one is imaginary. Stability away from Γ wasn't calculated. Intensities are areas, averaged over directions and for a mole of the formula as it's written. A relative one has the largest as 100, and is null where symmetry forbids the line. Brackets give the direction of the field that is absorbed. Only the main shares of the kinetic energy are given.", "The remaining notes are on the crystal's structure and ground state.", "The gap in r²SCAN+rVV10 is typically 20 to 30% too narrow, by our tests."], "caution": "Some of these results are doubtful; see the notes after them.", "structure": {"cell": {"a": 6.888, "b": 7.008, "c": 8.628, "beta": 107.53}, "sites": [["Ba", "2e", 0.2515, 0.25, 0.0622], ["Ca", "2e", 0.2369, 0.25, 0.5585], ["Ge", "2e", 0.7802, 0.25, 0.6819], ["Se", "2e", 0.575, 0.25, 0.4137], ["Se", "2e", 0.5924, 0.25, 0.869], ["Se", "4f", 0.0062, 0.5088, 0.7316]], "relaxed_in": "r²SCAN+rVV10", "starting_structure": "a calculated one from the Alexandria database"}, "values": {"infrared_active_lines": 18, "strongest_line_cm-1": null, "as_calculated_for_the_unstable_structure": {"strongest_line_cm-1": 173, "its_intensity_km_per_mol": 292, "total_intensity_km_per_mol": 1477, "highest_polar_longitudinal_frequency_cm-1": 327, "lines": [{"frequency_cm-1": -51, "symmetry": "Au (∥ b)", "relative_intensity": 30, "raman_active": false, "kinetic_energy": "Se 76%, Ca 19%"}, {"frequency_cm-1": 21, "symmetry": "Bg", "relative_intensity": null, "raman_active": true, "kinetic_energy": "Se 52%, Ca 27%, Ba 20%"}, {"frequency_cm-1": 54, "symmetry": "Ag", "relative_intensity": null, "raman_active": true, "kinetic_energy": "Ba 55%, Se 36%"}, {"frequency_cm-1": 55, "symmetry": "Au (∥ b)", "relative_intensity": 6, "raman_active": false, "kinetic_energy": "Ba 50%, Se 41%"}, {"frequency_cm-1": 59, "symmetry": "Bg", "relative_intensity": null, "raman_active": true, "kinetic_energy": "Se 76%, Ge 19%", "motion": "shifts GeSe₄ groups"}, {"frequency_cm-1": 68, "symmetry": "Bg", "relative_intensity": null, "raman_active": true, "kinetic_energy": "Ba 51%, Se 45%"}, {"frequency_cm-1": 70, "symmetry": "Ag", "relative_intensity": null, "raman_active": true, "kinetic_energy": "Se 59%, Ba 19%, Ge 16%", "motion": "shifts GeSe₄ groups"}, {"frequency_cm-1": 70, "symmetry": "Bu (⊥ b)", "relative_intensity": 12, "raman_active": false, "kinetic_energy": "Ba 65%, Se 26%"}, {"frequency_cm-1": 71, "symmetry": "Au (∥ b)", "relative_intensity": 1, "raman_active": false, "kinetic_energy": "Se 61%, Ca 22%, Ba 17%", "motion": "turns GeSe₄ groups"}, {"frequency_cm-1": 76, "symmetry": "Bg", "relative_intensity": null, "raman_active": true, "kinetic_energy": "Se 55%, Ca 18%"}, {"frequency_cm-1": 77, "symmetry": "Ag", "relative_intensity": null, "raman_active": true, "kinetic_energy": "Se 42%, Ba 34%, Ge 18%"}, {"frequency_cm-1": 82, "symmetry": "Bu (⊥ b)", "relative_intensity": 7, "raman_active": false, "kinetic_energy": "Se 89%", "motion": "turns GeSe₄ groups"}, {"frequency_cm-1": 82, "symmetry": "Ag", "relative_intensity": null, "raman_active": true, "kinetic_energy": "Se 59%, Ba 37%"}, {"frequency_cm-1": 93, "symmetry": "Bg", "relative_intensity": null, "raman_active": true, "kinetic_energy": "Se 78%, Ca 17%", "motion": "turns GeSe₄ groups"}, {"frequency_cm-1": 97, "symmetry": "Au (∥ b)", "relative_intensity": 0, "raman_active": false, "kinetic_energy": "Se 99%", "motion": "bends GeSe₄ groups"}, {"frequency_cm-1": 102, "symmetry": "Ag", "relative_intensity": null, "raman_active": true, "kinetic_energy": "Se 62%, Ba 21%"}, {"frequency_cm-1": 103, "symmetry": "Au (∥ b)", "relative_intensity": 0, "raman_active": false, "kinetic_energy": "Se 63%, Ge 24%", "motion": "bends GeSe₄ groups"}, {"frequency_cm-1": 113, "symmetry": "Bu (⊥ b)", "relative_intensity": 62, "raman_active": false, "kinetic_energy": "Ba 63%, Se 32%"}, {"frequency_cm-1": 113, "symmetry": "Ag", "relative_intensity": null, "raman_active": true, "kinetic_energy": "Se 68%, Ba 22%", "motion": "bends GeSe₄ groups"}, {"frequency_cm-1": 116, "symmetry": "Bg", "relative_intensity": null, "raman_active": true, "kinetic_energy": "Se 89%", "motion": "bends GeSe₄ groups"}, {"frequency_cm-1": 123, "symmetry": "Bu (⊥ b)", "relative_intensity": 2, "raman_active": false, "kinetic_energy": "Se 73%, Ge 15%", "motion": "bends GeSe₄ groups"}, {"frequency_cm-1": 125, "symmetry": "Au (∥ b)", "relative_intensity": 54, "raman_active": false, "kinetic_energy": "Se 63%, Ca 33%"}, {"frequency_cm-1": 128, "symmetry": "Bu (⊥ b)", "relative_intensity": 2, "raman_active": false, "kinetic_energy": "Se 66%, Ge 18%", "motion": "bends GeSe₄ groups"}, {"frequency_cm-1": 133, "symmetry": "Bg", "relative_intensity": null, "raman_active": true, "kinetic_energy": "Se 65%, Ca 33%"}, {"frequency_cm-1": 139, "symmetry": "Ag", "relative_intensity": null, "raman_active": true, "kinetic_energy": "Se 55%, Ca 33%", "motion": "bends GeSe₄ groups"}, {"frequency_cm-1": 148, "symmetry": "Ag", "relative_intensity": null, "raman_active": true, "kinetic_energy": "Se 80%", "motion": "bends GeSe₄ groups"}, {"frequency_cm-1": 152, "symmetry": "Bu (⊥ b)", "relative_intensity": 6, "raman_active": false, "kinetic_energy": "Se 66%, Ca 25%", "motion": "bends GeSe₄ groups"}, {"frequency_cm-1": 173, "symmetry": "Bu (⊥ b)", "relative_intensity": 100, "raman_active": false, "kinetic_energy": "Ca 56%, Se 39%"}, {"frequency_cm-1": 177, "symmetry": "Ag", "relative_intensity": null, "raman_active": true, "kinetic_energy": "Ca 48%, Se 47%"}, {"frequency_cm-1": 183, "symmetry": "Ag", "relative_intensity": null, "raman_active": true, "kinetic_energy": "Ca 78%, Se 21%"}, {"frequency_cm-1": 196, "symmetry": "Bu (⊥ b)", "relative_intensity": 28, "raman_active": false, "kinetic_energy": "Ca 73%, Se 23%"}, {"frequency_cm-1": 225, "symmetry": "Bu (⊥ b)", "relative_intensity": 9, "raman_active": false, "kinetic_energy": "Se 98%", "motion": "stretches Ge–Se symmetrically"}, {"frequency_cm-1": 226, "symmetry": "Ag", "relative_intensity": null, "raman_active": true, "kinetic_energy": "Se 98%", "motion": "stretches Ge–Se symmetrically"}, {"frequency_cm-1": 280, "symmetry": "Au (∥ b)", "relative_intensity": 52, "raman_active": false, "kinetic_energy": "Ge 59%, Se 41%", "motion": "stretches Ge–Se antisymmetrically"}, {"frequency_cm-1": 283, "symmetry": "Bg", "relative_intensity": null, "raman_active": true, "kinetic_energy": "Ge 59%, Se 40%", "motion": "stretches Ge–Se antisymmetrically"}, {"frequency_cm-1": 285, "symmetry": "Ag", "relative_intensity": null, "raman_active": true, "kinetic_energy": "Ge 59%, Se 40%", "motion": "stretches Ge–Se antisymmetrically"}, {"frequency_cm-1": 286, "symmetry": "Bu (⊥ b)", "relative_intensity": 68, "raman_active": false, "kinetic_energy": "Ge 61%, Se 38%", "motion": "stretches Ge–Se antisymmetrically"}, {"frequency_cm-1": 305, "symmetry": "Ag", "relative_intensity": null, "raman_active": true, "kinetic_energy": "Ge 61%, Se 35%", "motion": "stretches Ge–Se antisymmetrically"}, {"frequency_cm-1": 309, "symmetry": "Bu (⊥ b)", "relative_intensity": 65, "raman_active": false, "kinetic_energy": "Ge 58%, Se 38%", "motion": "stretches Ge–Se antisymmetrically"}]}}, "ground_state": {"method": "r²SCAN+rVV10", "program": "dft", "energy_above_hull_meV_per_atom": 31, "magnetic_order": "none"}, "notes_on_the_results": {"notes": ["No line or strength counts as a value, since the structure is unstable.", "The Born charges, as means over directions and each element's atoms, are 2.91 for Ba, 2.42 for Ca, 2.47 for Ge and −1.95 for Se. A line's dipole needn't follow from the mean Born charges, since their principal values run from −3.15 to −1.50 for Se.", "An imaginary frequency means that in r²SCAN+rVV10 the crystal would distort along that vibration. Moving the atoms along the vibration at 51i cm⁻¹ would lower the space group to P2_1."]}, "run_times": {"this_property": ["r²SCAN+rVV10 finite-difference Γ-point phonons with their ground state (14 atoms, 40 k-points): 4.0 min on 16 vCPUs (Intel Xeon).", "r²SCAN DFPT permittivity and Born charges with their ground state (14 atoms, 40 k-points, 108-point k-mesh for the density and further k-points of its own for the field's response): 2.4 min on 16 vCPUs (Intel Xeon).", "Together these used 1.7 vCPU-hours."]}}